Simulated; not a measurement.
{"formula": "SrAg2F8", "space_group": "I422", "property": "phonon spectrum", "method": {"name": "harmonic phonons by finite displacements in r²SCAN", "program": "The DFT code for the forces and phonopy 4.13 for the dynamical matrices, with our own scripts for the force constants, their interpolation and the sums", "known_error": "In our tests of r²SCAN on insulators without moments, the highest optical frequency at Γ, without any longitudinal shift, was typically 1.3% from the measured one (91 crystals) and the entropy at 298 K 1.2% (62), with nine in ten within about 6 and 4%, but one soft polar mode was 30% too low. Those tests had phonopy's usual interpolation, and not this one, which hasn't been tested against measurement. It's least sure for the softest sound waves, which it can make too stiff or too soft, and so for the displacements, above all in layers, chains or molecules."}, "notes": ["The force constants are from frozen waves at 4 distinct wavevectors, on a superlattice that is at least 11 Å across.", "The LO–TO splitting is from Born charges and ε∞ found by perturbation theory with r²SCAN.", "The optical frequencies at Γ are without the shift of the longitudinal modes.", "The sums over the modes are given whether or not the crystal survives to each temperature, and leave out anharmonicity and thermal expansion.", "An instability between the calculated wavevectors could be missed, as could a weak one to a uniform strain.", "The Debye temperature is that of a Debye spectrum with the same mean frequency, and can lie far from the usual one, which rests on the sound waves.", "Wavevectors q are in the reciprocal axes of the conventional cell.", "The remaining notes are on the crystal's structure and ground state.", "In our tests on oxides and fluorides of Cu or Ag that is beyond divalent, the gap in r²SCAN was typically 45 to 65% narrower than HSE06's, which may itself be too wide."], "structure": {"cell": {"a": 5.582, "c": 11.26}, "sites": [["Ag", "4d", 0, 0.5, 0.25], ["Sr", "2a", 0, 0, 0], ["F", "16k", 0.1703, 0.3194, 0.8684]], "relaxed_in": "r²SCAN", "starting_structure": "a calculated one, made by putting other elements into a structure from the Materials Project or the Crystallography Open Database and relaxing it with the learned potential PET-OMat"}, "values": {"has_imaginary_modes": false, "highest_frequency_cm-1": 631, "optical_frequencies_at_gamma_cm-1": [39, 51, 51, 102, 102, 139, 141, 141, 148, 169, 169, 194, 219, 226, 227, 240, 248, 248, 255, 265, 266, 266, 480, 480, 530, 535, 572, 579, 579, 583], "highest_longitudinal_frequency_at_gamma_cm-1": 631, "frequencies_at_zone_boundary_cm-1": {"q = (0, 0, 1)": [23, 23, 41, 65, 65, 80, 90, 90, 115, 115, 148, 151, 187, 187, 198, 221, 226, 234, 247, 249, 249, 249, 264, 264, 275, 475, 475, 530, 532, 576, 585, 585, 631], "q = (1/2, 0, 1/2)": [33, 47, 58, 58, 74, 81, 90, 90, 109, 120, 140, 162, 166, 196, 198, 212, 220, 241, 242, 244, 248, 259, 264, 272, 277, 479, 482, 528, 529, 580, 580, 594, 605], "q = (1/2, 1/2, 0)": [36, 48, 57, 64, 73, 77, 81, 95, 107, 119, 146, 173, 176, 181, 209, 213, 228, 236, 243, 249, 250, 258, 260, 267, 268, 473, 492, 530, 530, 577, 579, 586, 600]}, "dispersion_cm-1": {"(ζ, 0, 0)": {"ζ = 0": [0, 0, 0, 39, 51, 51, 102, 111, 139, 141, 144, 148, 169, 175, 194, 219, 226, 227, 240, 248, 255, 256, 265, 266, 290, 480, 481, 529, 535, 572, 579, 583, 613], "ζ = 1/2*": [42, 48, 53, 66, 68, 81, 82, 99, 112, 112, 145, 163, 167, 194, 197, 209, 226, 237, 244, 246, 248, 259, 263, 270, 279, 476, 483, 527, 530, 581, 588, 589, 602], "ζ = 1": [23, 23, 41, 65, 65, 80, 90, 90, 115, 115, 148, 151, 187, 187, 198, 221, 226, 234, 247, 249, 249, 249, 264, 264, 275, 475, 475, 530, 532, 576, 585, 585, 631]}, "(ζ, ζ, 0)": {"ζ = 0": [0, 0, 0, 39, 51, 51, 102, 111, 139, 141, 144, 148, 169, 175, 194, 219, 226, 227, 240, 248, 255, 256, 265, 266, 290, 480, 481, 529, 535, 572, 579, 583, 613], "ζ = 1/4*": [24, 34, 55, 57, 65, 71, 95, 96, 111, 134, 139, 163, 170, 181, 206, 211, 228, 230, 243, 247, 253, 255, 263, 268, 280, 475, 486, 530, 534, 578, 579, 583, 607], "ζ = 1/2": [36, 48, 57, 64, 73, 77, 81, 95, 107, 119, 146, 173, 176, 181, 209, 213, 228, 236, 243, 249, 250, 258, 260, 267, 268, 473, 492, 530, 530, 577, 579, 586, 600]}, "(0, 0, ζ)": {"ζ = 0": [0, 0, 0, 39, 51, 51, 102, 102, 141, 141, 148, 155, 169, 169, 194, 219, 226, 240, 248, 248, 255, 255, 265, 266, 266, 480, 480, 529, 535, 572, 579, 579, 631], "ζ = 1/2*": [18, 26, 40, 41, 53, 66, 92, 108, 118, 129, 149, 155, 178, 182, 196, 219, 226, 242, 244, 247, 251, 253, 262, 268, 272, 476, 478, 530, 534, 574, 581, 583, 631], "ζ = 1": [23, 23, 41, 65, 65, 80, 90, 90, 115, 115, 148, 151, 187, 187, 198, 221, 226, 234, 247, 249, 249, 249, 264, 264, 275, 475, 475, 530, 532, 576, 585, 585, 631]}}, "density_of_states": {"bin_width_cm-1": 40, "percent_of_modes": [3, 14, 11, 5, 9, 11, 21, 0, 0, 0, 0, 3, 3, 6, 9, 3]}, "mean_frequency_cm-1": 257, "mean_frequency_by_element_cm-1": {"Ag": 198, "Sr": 135, "F": 286}, "debye_temperature_of_the_mean_frequency_K": 492, "widest_gap_cm-1": 183, "branch_groups": [{"branches": 25, "range_cm-1": [0, 290], "kinetic_energy_percent": {"F": 68, "Ag": 20, "Sr": 12}}, {"branches": 2, "range_cm-1": [473, 492], "kinetic_energy_percent": {"F": 100}}, {"branches": 2, "range_cm-1": [526, 535], "kinetic_energy_percent": {"F": 99}}, {"branches": 4, "range_cm-1": [572, 631], "kinetic_energy_percent": {"F": 73, "Ag": 27}}], "zero_point_energy_meV_per_atom": 47.7, "vibrational_free_energy_meV_per_atom": {"50 K": 47, "100 K": 43, "200 K": 27, "298 K": 1, "600 K": -117, "1000 K": -330}, "vibrational_entropy_J_per_K_mol_atoms": {"50 K": 4.1, "100 K": 10.3, "200 K": 21.0, "298 K": 28.9, "600 K": 44.8, "1000 K": 57.2}, "isochoric_heat_capacity_J_per_K_mol_atoms": {"50 K": 6.2, "100 K": 12.2, "200 K": 18.4, "298 K": 21.2, "600 K": 23.8, "1000 K": 24.5}, "isochoric_specific_heat_at_298_K_J_per_g_K": 0.513, "mean_on_site_force_constant_N_per_m": {"Ag": 493, "Sr": 115, "F": 127}, "rms_displacement_along_one_axis_at_298_K_Å": {"Ag": 0.124, "Sr": 0.12, "F": 0.175}, "rms_displacement_along_one_axis_at_0_K_Å": {"Ag": 0.042, "Sr": 0.044, "F": 0.074}, "rms_displacement_by_axis_at_298_K_Å": {"Ag": {"c": 0.144, "perpendicular to c": 0.112}, "Sr": {"c": 0.106, "perpendicular to c": 0.126}, "F": {"c": 0.196, "perpendicular to c": 0.164}}}, "ground_state": {"method": "r²SCAN", "program": "dft", "energy_above_hull_meV_per_atom": 0, "magnetic_order": "none"}, "notes_on_the_results": {"notes": ["For the interpolation, each force constant, apart from the dipoles' part, which is summed by Ewald's method, is shared among its pair's periodic images, with weights that fall as the seventh power of their distance, and the shares are then adjusted to meet Born and Huang's conditions of rotational invariance and zero stress. That leaves the modes at the superlattice's own wavevectors as they were calculated.", "The zone's boundary is listed only where a wave doubles the cell. The softest mode there has 75% of its kinetic energy on F and 15% on Ag. F moves furthest.", "The dispersion's lines are in the reciprocal axes of the conventional cell, and run from Γ up to the wave that doubles the primitive cell. A point with * is interpolated, which is least sure for the lowest branches, and can make a real mode imaginary, or an imaginary one real. At ζ = 0 the longitudinal modes have their shift for that direction."]}, "run_times": {"this_property": ["r²SCAN single point, 11 runs (11 atoms, 128 k-points): 14 to 23 s each on 4 vCPUs (AMD EPYC), summing to 4.0 min.", "r²SCAN single point, 31 runs (22 atoms, 64 k-points): 12 to 24 s each on 16 vCPUs (AMD EPYC), summing to 8.7 min.", "r²SCAN DFPT permittivity and Born charges with their ground state (11 atoms, 5×5×5 k-mesh, further k-points of its own for the field's response): 11 s on 16 vCPUs (AMD EPYC).", "phonopy, phonon spectrum and thermal properties from given force constants (11 atoms): 3 s on 4 vCPUs (AMD EPYC).", "phonopy, phonon spectrum and thermal properties from given force constants (11 atoms): 17 s on 1 vCPU (Intel Xeon).", "phonopy, phonon density of states from given force constants (11 atoms): 7 s on 1 vCPU (Intel Xeon).", "phonopy, phonon dispersion from given force constants (11 atoms): 1 s on 1 vCPU (Intel Xeon).", "Together these used 2.6 vCPU-hours."]}}